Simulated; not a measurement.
{"formula": "SrCa2RhO5", "space_group": "Immm", "property": "infrared spectrum", "method": {"name": "r²SCAN, from the harmonic vibrations at Γ and the Born charges, with those charges from Berry phases, and with the electronic permittivity in PBEsol+U (U = 3.5 eV on Rh)", "program": "dft", "known_error": "In our tests of r²SCAN on 200 measured infrared and Raman lines of 41 crystals, half of the frequencies were within 1.6% and nine in ten within 7%, soft ones worst, but no intensity was compared with a measurement; none of those tests was on a magnet."}, "notes": ["By symmetry, the optical modes are 3Ag + B1g + 2B2g + 3B3g, seen in Raman spectra alone; 5B1u + 5B2u + 4B3u, seen in infrared spectra alone; and Au, seen in neither.", "Only a few kinds of bond are examined in naming a mode's motion, so it may also stretch others.", "The magnetic order has less symmetry than the atoms, and the modes are averaged over its domains, so any splitting that it causes is left out.", "The lines are at their harmonic, transverse frequencies. Stability away from Γ wasn't calculated. Intensities are areas, averaged over directions and for a mole of the formula as it's written. A relative one has the largest as 100, and is null where symmetry forbids the line. Brackets give the direction of the field that is absorbed. Only the main shares of the kinetic energy are given.", "The remaining notes are on the crystal's structure and ground state.", "r²SCAN can choose the wrong magnetic order, or give one to a crystal that really has none."], "caution": "The crystal's structure or ground state is in some doubt; see the notes after the results.", "values": {"infrared_active_lines": 14, "strongest_line_cm-1": null}, "structure": {"cell": {"a": 3.717, "b": 5.712, "c": 11.269}, "sites": [["Sr", "2a", 0, 0, 0], ["Ca", "4j", 0.5, 0, 0.2865], ["Rh", "2c", 0.5, 0.5, 0], ["O", "2d", 0.5, 0, 0.5], ["O", "8l", 0, 0.2428, 0.3678]], "relaxed_in": "r²SCAN", "starting_structure": "a calculated one from the Alexandria database"}, "ground_state": {"method": "r²SCAN", "program": "dft", "energy_above_hull_meV_per_atom": 39, "magnetic_order": "antiferromagnetic"}, "notes_on_the_results": {"notes": ["HSE06 gave no electronic permittivity. The electrons, or their response, did not reach self-consistency. So PBEsol stood in for HSE06, with a U of 3.5 eV on Rh. In our tests PBEsol+U's value was 8 to 34% above HSE06's in seven magnets, and 81% in one with a narrow gap, so it doesn't compare well with another crystal's in HSE06. In PBEsol+U the least direct gap is only 0.26 eV, under our limit of 0.3 eV, below which the response to a field may not be converged. So the spectrum's numbers are only as calculated, and none but the number of lines counts as a value.", "The Born charges, as means over directions and each element's atoms, are 2.58 for Sr, 2.50 for Ca, 4.01 for Rh and −2.32 for O. A line's dipole needn't follow from the mean Born charges, since their principal values run from 1.77 to 3.16 for Sr, from 2.18 to 3.13 for Ca, from 3.01 to 5.70 for Rh and from −5.70 to −1.03 for O.", "The highest longitudinal wave lies at 832 cm⁻¹.", "The remaining notes are on the crystal's structure and ground state.", "In its magnetic order, a distortion shifts atoms by up to 0.03 Å, which is averaged out in the structure that is given.", "Without a U, the gap in r²SCAN of a compound with moments on an open d shell can be several times too narrow.", "The ground state leaves out spin–orbit coupling, which is strong on Rh, and can change or remove the moments, and with them the order and any gap."]}, "run_times": {"this_property": ["r²SCAN finite-difference Γ-point phonons with their ground state (36 atoms, 108 k-points, spin-polarised): 64 min on 16 vCPUs (Intel Xeon).", "r²SCAN single point with Berry-phase polarisation, 31 runs (36 atoms, 108 k-points, spin-polarised): 70 s to 5.1 min each on 16 vCPUs (Intel Xeon), summing to 96 min.", "HSE06 single point (36 atoms, 24 k-points, spin-polarised): 2.8 min on 16 vCPUs (Intel Xeon).", "HSE06 DFPT permittivity and Born charges with their ground state, stopped by an error, 2 runs (36 atoms, 24 k-points, spin-polarised): 32 to 34 min each on 32 vCPUs (Intel Xeon).", "PBEsol+U single point, 6 runs (36 atoms, 24 k-points, spin-polarised): 27 to 63 s each on 4 vCPUs (AMD EPYC), summing to 4.5 min.", "PBEsol+U single point (36 atoms, 108 k-points, spin-polarised): 43 s on 16 vCPUs (Intel Xeon).", "PBEsol+U search for the lowest filling of the orbitals (36 atoms, 9 k-points, spin-polarised, light settings): 4.6 min on 4 vCPUs (AMD EPYC).", "PBEsol+U single point with band energies, 3 runs (36 atoms, 108 k-points, spin-polarised): from 41 s (bands at 17 k-points) to 89 s (bands at 79 k-points) on 16 vCPUs (Intel Xeon), summing to 2.9 min.", "PBEsol+U DFPT permittivity and Born charges with their ground state (36 atoms, 108 k-points, 600-point k-mesh for the field's response in a reduced basis, spin-polarised): 20 min on 32 vCPUs (Intel Xeon).", "Together these used 91 vCPU-hours."]}}